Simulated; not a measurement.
{"formula": "Fe10O11", "space_group": "P-1", "property": "surface energy and band edges", "of": {"face": "(1 0 1)", "terminations": ["half a plane of Fe2O, with FeO at 0.29 Å beneath it as cut", "half a plane of Fe2O, with FeO at 0.29 Å beneath it as cut"]}, "method": {"name": "r²SCAN+U (U = 2.5 eV on Fe) on a slab", "program": "dft"}, "notes": ["The cut leaves half of one plane on each side, and a face that ends in a whole plane can have very different values.", "The cut breaks 24.2 Fe–O (2.02 to 2.26 Å) and 3.2 Fe–Fe (2.90 Å) bonds per nm², for the two new faces together.", "The slab's two sides end in the same planes, but their atoms may lie differently, so its energy and stress are their means, and any pair of numbers has one for each.", "In the slab, the orbitals that have a U started from the crystal's own filling. The free atoms were slightly shaken. The outer ions' other fillings weren't searched, and one may lie lower.", "The slab is bare and stoichiometric. A learned potential (PET-OMat) chose its cut and starting positions, from which r²SCAN+U relaxed it, with its middle held.", "The remaining notes are on the crystal's structure and ground state.", "In our tests on oxides, the gap in r²SCAN with a U missed measured ones by 0.5 eV on average, and was about as often too wide as too narrow.", "r²SCAN+U can choose the wrong magnetic order, or give one to a crystal that really has none."], "caution": "Some of these results are doubtful; see the notes after them.", "values": {"mean_surface_energy_J_per_m2": null, "ionisation_energy_eV": null, "electron_affinity_eV": null}, "structure": {"cell": {"a": 5.339, "b": 6.699, "c": 6.773, "alpha": 107.16, "beta": 99.28, "gamma": 104.33}, "sites": [["Fe", "2i", 0.0603, 0.6857, 0.9179], ["Fe", "2i", 0.1551, 0.0552, 0.7387], ["Fe", "2i", 0.2255, 0.402, 0.5641], ["Fe", "2i", 0.324, 0.7678, 0.3607], ["Fe", "2i", 0.4115, 0.1606, 0.1838], ["O", "1a", 0, 0, 0], ["O", "2i", 0.0809, 0.3748, 0.8282], ["O", "2i", 0.1752, 0.7235, 0.6535], ["O", "2i", 0.2567, 0.072, 0.4485], ["O", "2i", 0.3288, 0.447, 0.2904], ["O", "2i", 0.4409, 0.8397, 0.0965]], "relaxed_in": "r²SCAN+U (U = 2.5 eV on Fe)", "starting_structure": "a calculated one from the Materials Project", "slab": {"atoms": 126, "thickness_A": 10.5, "surface_cell": {"a": 11.04, "b": 11.83, "gamma": 71.6}}}, "ground_state": {"method": "r²SCAN+U", "program": "dft", "energy_above_hull_meV_per_atom": 51, "magnetic_order": "antiferromagnetic"}, "notes_on_the_results": {"notes": ["The slab, or the cell that it's set against, may not have kept the crystal's state of spins and orbitals. So its figures are unreliable, and none is given as a value.", "The remaining notes are on the crystal's structure and ground state.", "Another structure of this formula, one from the Materials Project in space group P-1 too but with its atoms arranged differently, lies 9 meV per atom below the crystal.", "The lowest calculated mixture of competing phases rests on the fitted energy of Fe, with which that metal's compounds are usually off by 0.1 eV for each of its atoms, and seldom by over 0.3. Alloys and other metal-rich compounds of Fe are left out in r²SCAN+U, and one of them might lower the mixture."], "on_the_method": {"known_error": "None applies, since it gives no value."}}, "run_times": {"this_property": ["The learned potential PET-OMat, first guess at the structure, which DFT may not use (42 atoms): 16 s on 4 vCPUs (AMD EPYC).", "The learned potential PET-OMat, screening and relaxations of candidate slabs, 5 runs: from 19 s (at most 96 atoms) to 6.0 min (at most 185 atoms, 9 faces) on 16 vCPUs, summing to 12 min.", "r²SCAN+U relaxation in a fixed cell, 11 runs (spin-polarised): from 5.9 min (42 atoms, 84 k-points, 6 steps) to 39 min (210 atoms, 4 k-points, cell with vacuum, 8 steps) on 16 vCPUs, summing to 4.0 h.", "r²SCAN+U relaxation in a fixed cell (168 atoms, 9 k-points, spin-polarised, cell with vacuum, 6 steps): 16 min on 32 vCPUs (AMD EPYC).", "r²SCAN+U single point, 14 runs (spin-polarised): from 49 s (84 atoms, 6 k-points, cell with vacuum) to 27 min (210 atoms, 9 k-points, cell with vacuum) on 16 vCPUs, summing to 97 min.", "r²SCAN+U single point with band energies, 6 runs (spin-polarised): from 19 s (42 atoms, 24 k-points, bands at 1 k-point) to 39 min (168 atoms, 12 k-points, bands at 17 k-points, cell with vacuum) on 16 vCPUs, summing to 1.7 h.", "HSE06 single point with band energies, 2 runs (42 atoms, 24 k-points, bands at 1 k-point, spin-polarised): 2.2 to 4.5 min each on 32 vCPUs (Intel Xeon).", "PBEsol+U single point, 2 runs (42 atoms, 8 k-points, spin-polarised): 19 to 48 s each on 4 vCPUs (AMD EPYC).", "PBEsol+U search for the lowest filling of the orbitals (42 atoms, 8 k-points, spin-polarised, light settings): 97 s on 16 vCPUs (AMD EPYC).", "HSE06 single point, with its SCF unconverged, 3 runs (84 atoms, 6 k-points, spin-polarised, cell with vacuum): 65 to 73 min each on 32 vCPUs (Intel Xeon), summing to 3.4 h.", "HSE06 single point, unfinished (84 atoms, 6 k-points, spin-polarised, cell with vacuum): 20 h on 32 vCPUs (Intel Xeon).", "Together these used 884 vCPU-hours.", "These runs were for 5 cuts of its faces together."]}}